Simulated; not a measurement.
{"formula": "RbK2TcO4", "space_group": "I-42m", "property": "band gap under pressure", "method": {"name": "r²SCAN, from cells of slightly less and more volume with the shape and atoms relaxed, at 0 K", "program": "dft", "known_error": "In our tests of r²SCAN on nine mostly stiff crystals without moments, the gap's dE/d ln V was on average 1.0 eV from the measured one and its dE/dP 7 meV per GPa, though a soft crystal's error per GPa can be many times that."}, "caution": "Some of these results are doubtful; see the notes after them.", "structure": {"cell": {"a": 6.339, "c": 7.641}, "sites": [["Rb", "2a", 0, 0, 0], ["K", "4d", 0, 0.5, 0.25], ["Tc", "2b", 0, 0, 0.5], ["O", "8i", 0.1903, 0.1903, 0.4208]], "relaxed_in": "r²SCAN", "starting_structure": "a calculated one from the Alexandria database"}, "values": {"gap_slope_with_pressure_meV_per_GPa": 17.7, "gap_slope_with_log_volume_eV": -0.54, "least_direct_gap_slope_with_log_volume_eV": -0.79, "hydrostatic_bulk_modulus_GPa": 30.5}, "ground_state": {"method": "r²SCAN", "program": "dft", "energy_above_hull_meV_per_atom": 10, "band_gap_eV": 0.93, "magnetic_order": "none"}, "notes_on_the_results": {"notes": ["With 2% less and more volume (steps of 0.02 in ln V), and the shape and atoms relaxed, the pressure changes by +0.64 and −0.58 GPa, which is a bulk modulus of 30.5 GPa. Each 1% of volume changes a by 0.11% and c by 0.77%.", "The r²SCAN gap changes by +11 meV when squeezed and by −11 meV when stretched, so dE/d ln V is −0.54 eV and dE/dP is 17.7 meV per GPa.", "The least direct gap changes by +15 meV when squeezed and by −16 meV when stretched, so its dE/d ln V is −0.79 eV and its dE/dP is 26.0 meV per GPa.", "A slope of under 1 eV in the volume is within the method's error, so even its sign is unsure.", "The remaining notes are on the crystal's structure and ground state.", "At its size, the gap in r²SCAN is typically 20 to 40% too narrow, by our tests, and can be under half the real one."]}, "run_times": {"this_property": ["r²SCAN relaxation in a fixed cell, 4 runs (8 atoms, 7×7×7 k-mesh): from 7 s (1 step) to 9 s (2 steps) on 16 vCPUs (Intel Xeon), summing to 33 s.", "r²SCAN relaxation in a fixed cell (8 atoms, 7×7×7 k-mesh, 2 steps): 22 s on 4 vCPUs (Intel Xeon).", "r²SCAN single point with band energies, 3 runs (8 atoms, 144 k-points, bands at 39 k-points): 14 to 15 s each on 4 vCPUs (Intel Xeon), summing to 44 s.", "Together these used 13 vCPU-minutes."]}}